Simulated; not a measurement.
{"formula": "MoAl5", "space_group": "P6_322", "property": "plasma frequency and Fermi velocity", "method": {"name": "r²SCAN", "program": "The DFT code and BoltzTraP2 26.3.1", "known_error": "In our tests on 28 metals, its plasma frequencies missed the measured ones by 13% in the median and were mostly too high, most of all in the magnets Fe and FeSn, at 1.7 and 2.6 times the measured."}, "notes": ["BoltzTraP2 interpolated the bands from 120 irreducible k-points. The sums over the Fermi surface are at 300 K, without spin–orbit coupling. The plasma frequency is Drude's, unscreened. All electrons are taken to have one mean free path λ, which isn't calculated. Correlations that make electrons heavier are left out."], "structure": {"cell": {"a": 4.873, "c": 8.83}, "sites": [["Mo", "2c", "1/3", "2/3", 0.25], ["Al", "2b", 0, 0, 0.25], ["Al", "2d", "1/3", "2/3", 0.75], ["Al", "6g", 0.6629, 0, 0]], "relaxed_in": "r²SCAN", "starting_structure": "a measured one from the Crystallography Open Database"}, "values": {"plasma_frequency_eV": 3.82, "rms_fermi_velocity_1e5_m_per_s": 7.29, "resistivity_times_mean_free_path_1e-16_ohm_m2": 25.4, "lowest_plasma_frequency_eV": 3.73, "highest_plasma_frequency_eV": 3.86, "resistivity_times_mean_free_path_along_best_axis_1e-16_ohm_m2": 24.3, "resistivity_times_mean_free_path_along_worst_axis_1e-16_ohm_m2": 28.1}, "ground_state": {"method": "r²SCAN", "program": "dft", "energy_above_hull_meV_per_atom": 0, "magnetic_order": "none"}, "notes_on_the_results": {"notes": ["The plasma frequency is 3.86 eV in the ab plane and 3.73 along c, with a root mean square of 3.82.", "The resistivity times λ is 24.3 × 10⁻¹⁶ Ω m² in the ab plane and 28.1 along c, with a harmonic mean of 25.4."]}, "run_times": {"this_property": ["r²SCAN single point with band energies (12 atoms, 320 k-points, bands at 56 k-points): 22 s on 4 vCPUs (Intel Xeon).", "r²SCAN single point with band energies, 2 runs (12 atoms, 320 k-points): 5 s (bands at 120 k-points) and 9 s (bands at 320 k-points) on 16 vCPUs (AMD EPYC).", "BoltzTraP2, band interpolation and Boltzmann transport, 2 runs (12 atoms, 4 bands): 7 s (56 irreducible k-points) and 8 s (120 irreducible k-points) on 4 vCPUs (AMD EPYC).", "Together these used 6.2 vCPU-minutes."]}}